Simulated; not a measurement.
{"property": "hyperfine couplings of a paramagnetic defect, as ESR and ENDOR would see them", "host": "germanium", "formula": "Ge", "defect": "C on a site of Ge next to a vacancy of Ge", "symbol": "C_Ge–v_Ge", "charge": -2, "spin_S": "1", "method": "Every coupling is calculated by DFT, and not measured, in the plane-wave PAW program VASP 6.6.1 (a patched build), with the tensors as in Szász, Hornos, Marsman and Gali (Phys. Rev. B 88, 075202). Each is under its method's name: the screened hybrid HSE06; DD-PBE0, an unscreened hybrid with a share of 1/ε∞ = 0.065 of exact exchange (with ε∞ from HSE06 in our DFT code); the meta-GGA r²SCAN; or the GGA PBEsol. With less exact exchange a trapped carrier tends to spread further. The cell has 216 sites, on the measured lattice (at 298 K, doi:10.1107/S0021889875010965), with one mean-value k-point, a cutoff of 400 eV and the PAW files C and Ge_GW. The starting structure and the spin came from an earlier search over sites, shapes and spins, in r²SCAN and HSE06 in our DFT code. HSE06 relaxed it at that spin, aiming at forces under 0.05 eV/Å. Each method was then made self-consistent at that one structure and spin, from HSE06's orbitals. To show the one k-point's error, which is probably smaller in the hybrids, PBEsol was also run on a 2×2×2 Monkhorst–Pack mesh. The contact term includes VASP's perturbative term for the core's polarisation at C, which VASP finds with a GGA's potential in every method. It leaves out the frozen core's polarisation at Ge. No quadrupole coupling is given for Ge, as the field gradient there depends too much on the PAW file or on spin–orbit coupling. No zero-field splitting is given, since this method can't give one for spins on heavier atoms or on separate anions. The calculation is scalar-relativistic, with no spin–orbit coupling, and so has no g shift and no orbital term. It has no vibrations either. Nuclear spins, moments and abundances are from EasySpin's table, after Stone (IAEA INDC(NDS)-0658 and 0650).", "lab_check": "For nuclei other than transition-metal guests' own, the method passed its check against 73 measured couplings of 45 centres: HSE06's median error in a coupling's size was 7%, with 65 within 30%. DD-PBE0's was 7%, r²SCAN's 10% and PBEsol's 19%. HSE06's median error in 16 measured quadrupole couplings' sizes was 8%, and 58 of 71 centres had the point group of their source's model. Signs weren't checked, and many of the measured values were read from abstracts or from others' tables. Another 8 measured centres have no finished calculation.", "known_error": "In tests in HSE06 on a few centres, the largest coupling of the atom with the most spin changed by up to 7% in a cell twice as large (5 centres, in SiC, AlN, Si₃N₄ and HfO₂), by up to 3% with a higher cutoff and finer grids (9 centres), and by under 1% when relaxed further (10). In the first two of those tests, weaker couplings changed by up to 11% and 6%. All of those were at the Γ point. For five more centres in smaller cells of InGaZnO₄, In₂O₃ and ZnO, three of them at a mean-value point, the higher cutoff and finer grids changed none by over 4%. In narrower gaps the spin reaches further, and the errors are larger: for Se⁺ in Si, in PBEsol, 512 sites on a mesh changed the nearest Si's coupling by about 20%, and a weaker one by over a factor of two. Each PAW file was tested on a few small radicals or free ions, against all-electron X2C in PySCF in the same functional, with the coupling's operator by our own code. Each isotope below has VASP's error in a for the worst test with s-like spin, and for the worst with pure p or d spin, whose a comes from polarisation alone, where there was such a test. Those errors are percentages of the all-electron HSE06 value, and a positive one lies on the side away from zero. With p or d spin, much of r²SCAN's and PBEsol's difference from HSE06 in a is this error in the core's treatment, so b and the atoms' spins compare the functionals more fairly. The field gradients weren't tested in that way. Quadrupole couplings of B, Zn, Ga, Ge and In may be somewhat off. Searching 61 defects again, with three times the random moves, found a lower state at 7 of their 183 stable charges (4%).", "definitions": "Couplings are for H = S·A·I, with the state's whole spin S, and include the sign of the isotope's magnetic moment. The isotropic part a is the contact term. The axial part b is half of the dipolar principal value of largest size, so an axial tensor has a + 2b along its axis and a − b across it. At g = 2, 28.0 MHz splits a line by 1 mT. Vzz is the electric field gradient's principal value of largest size, and η is |Vxx − Vyy|/|Vzz|. In the methods other than HSE06, b and Vzz are from the principal values whose axes lie nearest to HSE06's. An atom's spin is the net spin, in electrons, of all the space that is nearer to it than to any other atom, so a vacancy's is shared among its neighbours. The parts by angular momentum are those within its PAW sphere, which misses much of a diffuse orbital and can take in some of a neighbour's. Places are in Å from the defect's middle. They and the axes are in the Cartesian frame of the primitive cell below. A small v is a vacancy.", "notes": ["In PBEsol on the mesh a level is partly filled, or a filled one lies above an empty one, so there the state isn't a gapped ground state at this spin."], "structure_in_HSE06": {"in_words": "One C lies 0.54 Å from a 4-fold site of Ge, with 3 Ge at 1.99 to 2.00 Å. A 4-fold site of Ge is empty, 2.99 Å from the C.", "atoms_as_element_x_y_z_spin": ["C -0.86 0.86 0.86 0.62", "Ge 2.02 0.22 -2.02 0.01", "Ge -1.81 1.82 -0.61 -0.01", "Ge 0.61 1.82 1.81 -0.01", "Ge -1.82 -0.61 1.82 -0.01", "Ge 2.01 -2.10 0.23 0.18", "Ge -0.23 -2.11 -2.02 0.18"]}, "spin_on_all_atoms_by_element": {"HSE06": {"C": 0.62, "Ge": 1.38}, "DD-PBE0": {"C": 0.45, "Ge": 1.55}, "r²SCAN": {"C": 0.58, "Ge": 1.42}, "PBEsol": {"C": 0.34, "Ge": 1.66}, "PBEsol on the mesh": {"C": 0.28, "Ge": 1.72}}, "isotopes": {"¹³C": {"I": "1/2", "γ/2π_MHz/T": 10.708, "natural_abundance_percent": 1.07, "tests_on_radicals": {"with s-like spin": {"all_electron_a_in_HSE06_MHz": 288, "VASP's_error_percent": {"HSE06": 1, "r²SCAN": 9, "PBEsol": 5}}, "with pure p spin": {"all_electron_a_in_HSE06_MHz": 83.2, "VASP's_error_percent": {"HSE06": 5, "r²SCAN": 40, "PBEsol": 19}}, "VASP's_error_in_b_in_HSE06_percent": 3}}, "⁷³Ge": {"I": "9/2", "γ/2π_MHz/T": -1.49, "Q_barn": -0.19, "natural_abundance_percent": 7.73, "tests_on_radicals": {"with s-like spin": {"all_electron_a_in_HSE06_MHz": -209, "VASP's_error_percent": {"HSE06": 1, "r²SCAN": -2, "PBEsol": 1}}, "with pure p spin": {"all_electron_a_in_HSE06_MHz": -60.2, "VASP's_error_percent": {"HSE06": -3, "r²SCAN": -14, "PBEsol": 0}}, "VASP's_error_in_b_in_HSE06_percent": 1}}}, "about_the_shells": "No symmetry was imposed on the runs. The approximate point group has those of the crystal's operations that keep the nearby atoms within 0.07 Å (0.2 Å in a flexible network, if its bonds match), and the main spins and their couplings within 15%, in HSE06 or on a mesh if one was run. Spins and tensors are averaged over it, since the supercell and its k-point often have less symmetry than the defect. Where they split like nuclei by more than that, the group found is too low. A shell is the nuclei of one element that lie about as far from the defect's middle and whose principal values match within about 5% of the largest, by symmetry or by chance. Its values are their mean, and its place, neighbours and axis are those of one of them. Only the defect's own atoms, those with the most spin and the most strongly coupled are given, and none that lies nearly as close to the defect's image in the next cell. The values are for one frozen structure, whose spin can be gathered on fewer atoms than ESR finds. A real centre that hops or tunnels between like distortions shows their average, and one on another of the host's sites may differ.", "approximate_point_group": "Cs", "shells": [{"nucleus": "¹³C", "count": 1, "role": "the defect's own and the one with the most spin in HSE06", "place_Å": "-0.86 0.86 0.86", "neighbours": "3 Ge at 1.99 to 2.00 Å", "spin_on_each_atom": {"HSE06": 0.619, "DD-PBE0": 0.45, "r²SCAN": 0.578, "PBEsol": 0.345, "PBEsol on the mesh": 0.279}, "spin_in_its_sphere_in_HSE06": {"s": 0.024, "p": 0.307}, "isotropic_a_MHz": {"HSE06": 49.3, "DD-PBE0": 29.4, "r²SCAN": 69.8, "PBEsol": 21.7, "PBEsol on the mesh": 17.6}, "core's_part_of_a_in_HSE06_MHz": -32.5, "axial_b_MHz": {"HSE06": 26.4, "DD-PBE0": 19.6, "r²SCAN": 25.4, "PBEsol": 14.4}, "principal_values_in_HSE06_MHz": [102, 23.1, 22.6], "axis_of_b_in_HSE06": "-0.57 0.59 0.57"}, {"nucleus": "⁷³Ge", "count": 2, "place_Å": "-0.23 -2.11 -2.02", "from_the_nearest_atom_with_the_most_spin_Å": 4.19, "neighbours": "3 Ge at 2.49 to 2.52 Å", "spin_on_each_atom": {"HSE06": 0.181, "DD-PBE0": 0.152, "r²SCAN": 0.166, "PBEsol": 0.134, "PBEsol on the mesh": 0.118}, "spin_in_its_sphere_in_HSE06": {"s": 0.051, "p": 0.069, "d": 0.001}, "isotropic_a_MHz": {"HSE06": -95.6, "DD-PBE0": -76.8, "r²SCAN": -86.2, "PBEsol": -66.6, "PBEsol on the mesh": -55.8}, "axial_b_MHz": {"HSE06": -3.61, "DD-PBE0": -2.89, "r²SCAN": -3.39, "PBEsol": -2.39, "PBEsol on the mesh": -2.06}, "principal_values_in_HSE06_MHz": [-103, -92.4, -91.5], "axis_of_b_in_HSE06": "0.55 0.59 0.59"}, {"nucleus": "⁷³Ge", "count": 2, "place_Å": "-1.82 -0.91 -3.57", "from_the_nearest_atom_with_the_most_spin_Å": 4.87, "neighbours": "4 Ge at 2.46 to 2.52 Å", "spin_on_each_atom": {"HSE06": 0.073, "DD-PBE0": 0.066, "r²SCAN": 0.07, "PBEsol": 0.06, "PBEsol on the mesh": 0.045}, "spin_in_its_sphere_in_HSE06": {"s": 0.008, "p": 0.034, "d": 0.002}, "isotropic_a_MHz": {"HSE06": -13.8, "DD-PBE0": -11.3, "r²SCAN": -13.7, "PBEsol": -10.4, "PBEsol on the mesh": -7.83}, "axial_b_MHz": {"HSE06": -1.76, "DD-PBE0": -1.49, "r²SCAN": -1.7, "PBEsol": -1.31, "PBEsol on the mesh": -0.89}, "principal_values_in_HSE06_MHz": [-17.3, -12.3, -11.7], "axis_of_b_in_HSE06": "0.63 -0.54 0.56"}, {"nucleus": "⁷³Ge", "count": 2, "place_Å": "-3.36 3.37 0.56", "from_the_nearest_atom_with_the_most_spin_Å": 3.55, "neighbours": "4 Ge at 2.44 to 2.48 Å", "spin_on_each_atom": {"HSE06": 0.044, "DD-PBE0": 0.04, "r²SCAN": 0.043, "PBEsol": 0.036, "PBEsol on the mesh": 0.027}, "spin_in_its_sphere_in_HSE06": {"s": 0.005, "p": 0.026, "d": 0.001}, "isotropic_a_MHz": {"HSE06": -7.4, "DD-PBE0": -5.89, "r²SCAN": -7.39, "PBEsol": -5.88, "PBEsol on the mesh": -3.73}, "axial_b_MHz": {"HSE06": -1.43, "DD-PBE0": -1.27, "r²SCAN": -1.41, "PBEsol": -1.06, "PBEsol on the mesh": -0.81}, "principal_values_in_HSE06_MHz": [-10.3, -6.03, -5.9], "axis_of_b_in_HSE06": "-0.59 0.62 0.51"}, {"nucleus": "⁷³Ge", "count": 1, "place_Å": "-3.37 0.56 3.37", "from_the_nearest_atom_with_the_most_spin_Å": 3.55, "neighbours": "4 Ge at 2.44 to 2.48 Å", "spin_on_each_atom": {"HSE06": 0.041, "DD-PBE0": 0.036, "r²SCAN": 0.04, "PBEsol": 0.031, "PBEsol on the mesh": 0.027}, "spin_in_its_sphere_in_HSE06": {"s": 0.004, "p": 0.024}, "isotropic_a_MHz": {"HSE06": -6.49, "DD-PBE0": -4.71, "r²SCAN": -6.36, "PBEsol": -4.29, "PBEsol on the mesh": -3.62}, "axial_b_MHz": {"HSE06": -1.31, "DD-PBE0": -1.13, "r²SCAN": -1.29, "PBEsol": -0.94, "PBEsol on the mesh": -0.79}, "principal_values_in_HSE06_MHz": [-9.11, -5.24, -5.12], "axis_of_b_in_HSE06": "0.59 -0.56 -0.59"}, {"nucleus": "⁷³Ge", "count": 2, "place_Å": "-3.31 -2.26 -5.04", "from_the_nearest_atom_with_the_most_spin_Å": 7.11, "neighbours": "4 Ge at 2.46 to 2.49 Å", "spin_on_each_atom": {"HSE06": 0.038, "DD-PBE0": 0.036, "r²SCAN": 0.038, "PBEsol": 0.034, "PBEsol on the mesh": 0.025}, "spin_in_its_sphere_in_HSE06": {"s": 0.003, "p": 0.02, "d": 0.001}, "isotropic_a_MHz": {"HSE06": -5.09, "DD-PBE0": -4.11, "r²SCAN": -5.42, "PBEsol": -3.83, "PBEsol on the mesh": -3.12}, "axial_b_MHz": {"HSE06": -1.11, "DD-PBE0": -1.04, "r²SCAN": -1.12, "PBEsol": -0.95, "PBEsol on the mesh": -0.65}, "principal_values_in_HSE06_MHz": [-7.32, -4.05, -3.9], "axis_of_b_in_HSE06": "0.60 0.49 0.63"}, {"nucleus": "⁷³Ge", "count": 3, "place_Å": "0.61 1.82 1.81", "from_the_nearest_atom_with_the_most_spin_Å": 1.99, "neighbours": "1 C at 1.99 Å and 3 Ge at 2.48 to 2.51 Å", "spin_on_each_atom": {"HSE06": -0.012, "DD-PBE0": -0.001, "r²SCAN": -0.015, "PBEsol": 0.004, "PBEsol on the mesh": 0.004}, "spin_in_its_sphere_in_HSE06": {"s": -0.004, "p": -0.019, "d": 0.01}, "isotropic_a_MHz": {"HSE06": 6.37, "DD-PBE0": 3.87, "r²SCAN": 4.48, "PBEsol": 2.87, "PBEsol on the mesh": 2.53}, "axial_b_MHz": {"HSE06": -0.25, "DD-PBE0": -0.11, "r²SCAN": -0.29, "PBEsol": -0.04, "PBEsol on the mesh": -0.03}, "principal_values_in_HSE06_MHz": [6.78, 6.45, 5.86], "axis_of_b_in_HSE06": "0.01 -0.66 0.75"}, {"nucleus": "⁷³Ge", "count": 2, "place_Å": "0.96 1.86 -3.59", "from_the_nearest_atom_with_the_most_spin_Å": 4.92, "neighbours": "4 Ge at 2.46 to 2.51 Å", "spin_on_each_atom": {"HSE06": 0.019, "DD-PBE0": 0.022, "r²SCAN": 0.022, "PBEsol": 0.023, "PBEsol on the mesh": 0.035}, "spin_in_its_sphere_in_HSE06": {"s": 0.002, "p": 0.011}, "isotropic_a_MHz": {"HSE06": -3.87, "DD-PBE0": -3.42, "r²SCAN": -4.44, "PBEsol": -3.46, "PBEsol on the mesh": -5.23}, "axial_b_MHz": {"HSE06": -0.48, "DD-PBE0": -0.52, "r²SCAN": -0.53, "PBEsol": -0.51, "PBEsol on the mesh": -0.71}, "principal_values_in_HSE06_MHz": [-4.84, -3.48, -3.3], "axis_of_b_in_HSE06": "0.73 -0.52 0.44"}], "agreement_between_methods": {"about": "Each is against HSE06. The overlap is 1 − Σ|s − s′|/Σ(|s| + |s′|) over all atoms, and is 1 where their spins are the same. The counts and the mean are over the shells above that have a principal value of 5 MHz or more in HSE06, and the mean is of the changes' sizes, in the principal value whose axis lies nearest to that of HSE06's largest.", "DD-PBE0": {"overlap_of_the_atoms'_spins": 0.87, "shells_with_the_same_sign_of_a": "7 of 7", "same_strongest_shell": true, "mean_change_in_the_largest_principal_value_percent": 24}, "r²SCAN": {"overlap_of_the_atoms'_spins": 0.95, "shells_with_the_same_sign_of_a": "7 of 7", "same_strongest_shell": false, "mean_change_in_the_largest_principal_value_percent": 9}, "PBEsol": {"overlap_of_the_atoms'_spins": 0.79, "shells_with_the_same_sign_of_a": "7 of 7", "same_strongest_shell": true, "mean_change_in_the_largest_principal_value_percent": 34}}, "host_crystal": {"space_group": "Fd-3m", "primitive_cell_Å": ["0.0000 2.8289 -2.8289", "-2.8285 -2.8288 0.0000", "0.0000 2.8289 2.8289"], "supercell_matrix": [[3, 6, 3], [3, 0, 3], [3, 0, -3]], "nearest_image_Å": 17}, "run_times": ["a rough start in PBEsol or PBEsol+U, an HSE06 relaxation, and the couplings in HSE06 and then in the three other methods, and in PBEsol on a mesh, in VASP (215 atoms): 11,255 s on 32 vCPUs (AMD EPYC)."]}